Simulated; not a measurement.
{"formula": "Ag3GeF7", "space_group": "Cm", "property": "spin–orbit splittings at the band edges", "method": {"name": "r²SCAN with spin–orbit coupling", "program": "dft", "known_error": "In our tests on 11 semiconductors with no atom heavier than tellurium, r²SCAN's split-off energies were typically 5% under the measured ones (in Carrier and Wei, arXiv:cond-mat/0403409), while its gaps are usually too narrow, and its spin splittings have had only one test against measurement (Sakano et al., arXiv:1205.3005)."}, "notes": ["The bands, and so the gap, were made self-consistent with spin–orbit coupling, with no atom moved.", "Coordinates of k are in the reciprocal axes of the conventional cell.", "The remaining notes are on the crystal's structure and ground state.", "r²SCAN puts Cu's and Ag's filled d levels too high, so such a compound's gap is typically 1 to 2 eV too narrow, and can close."], "caution": "Some of these results are doubtful; see the notes after them.", "values": {"r²SCAN_gap_without_the_coupling_eV": 1.23, "r²SCAN_gap_with_the_coupling_eV": 1.18, "valence_top_at": "near k = (0.98, 0.06, −0.5)", "conduction_bottom_at": "Γ", "valence_spin_splitting_meV": 7, "valence_spin_splitting_coefficient_α_eV_Å": 0.06, "conduction_spin_splitting_meV": 0, "conduction_spin_splitting_coefficient_α_eV_Å": "under 0.05"}, "structure": {"cell": {"a": 7.933, "b": 7.545, "c": 5.74, "beta": 116.8}, "sites": [["Ag", "2a", 0, 0, 0], ["Ag", "4b", 0.0199, 0.2334, 0.4023], ["Ge", "2a", 0.5078, 0, 0.9138], ["F", "2a", -0.0115, 0, 0.6073], ["F", "2a", 0.3855, 0, 0.1173], ["F", "2a", 0.6434, 0, 0.7306], ["F", "4b", 0.1632, 0.3291, 0.1262], ["F", "4b", 0.359, 0.1709, 0.7092]], "relaxed_in": "r²SCAN", "starting_structure": "a calculated one from the Alexandria database"}, "ground_state": {"method": "r²SCAN", "program": "dft", "energy_above_hull_meV_per_atom": 26, "magnetic_order": "none"}, "notes_on_the_results": {"notes": ["r²SCAN's gap with the coupling, 1.18 eV, is well under HSE06's with spin–orbit coupling, 2.51, which can make the spin splittings many times too large.", "Without the coupling, neither edge is a threefold level that lies clear of the other bands, so no split-off energy is given.", "Spins at the valence edge: the band's two branches lie 6.6 meV apart. The edge lies 0.055 Å⁻¹ from the zone-boundary point k = (1, 0, −0.5), where time reversal makes them meet, and 1.2 meV higher than the band there. Near that point they part by 2αk, with a linear coefficient α of 0.06 eV Å along [0 1 0] and next to nothing across it. The spins keep mostly to one axis, along [1 0 1]. Their component along it makes up 99% of their squared length, with each direction of k weighted by its splitting squared. Rashba's pattern makes up 55% of the spins' squared length, with the same weights.", "Spins at the conduction edge: the band's two branches lie within 1 meV of each other. Near Γ they have no splitting that is linear in k, or one with a coefficient under 0.05 eV Å.", "The remaining notes are on the crystal's structure and ground state.", "The crystal's relaxation moved far from the starting structure."]}, "run_times": {"this_property": ["r²SCAN+SOC single point with band energies (11 atoms, 60 k-points, with a search for the band edges over many further k-points): 31 s on 16 vCPUs (AMD EPYC)."]}}